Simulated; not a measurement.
{"formula": "Ga2O3", "space_group": "Pbcn", "property": "point defect", "of": {"defect": "Mg on Ga's site"}, "method": {"name": "DD-RSH-CAM supercell at one k-point, with the atoms held where r²SCAN left them after a search in PBEsol, and corrected for its size", "program": "VASP 6.6.1, with our DFT code for the band gap and the permittivities, and pydefect 0.10.1 for the correction", "known_error": "Four deep acceptors' levels were 0.4 to 1.2 eV deeper than measured."}, "notes": ["Charges from +3 to −1 were calculated, in a supercell of 80 atoms whose images lie 10.0 Å apart. There, at one mean-value k-point, away from Γ, VASP relaxed 14 defect structures with PBEsol, and then, with r²SCAN, the best at each charge that the defect held. A relaxation stops, often at its first step in the second functional, once it is predicted to gain under 4 meV more in the first or 8 meV in the second, and that gain is counted. One that runs out of steps may have up to 50 meV left. The size correction (after Kumagai and Oba) uses a static permittivity of 13.2 to 19.3 by axis.", "VASP then ran DD-RSH-CAM on four of the defect's structures and on the perfect cell, with the atoms held. Those are the states that were stable in r²SCAN or might become so, and the hybrid hasn't tested any other charge. The valence-band top is the perfect cell's highest level, moved by r²SCAN's step from its k-point to the true top, and the gap of 5.4 eV is DD-RSH-CAM's by our DFT code. DD-RSH-CAM's share of exact exchange falls from 100% at short range to 24% at long range, which is the inverse of the crystal's electronic permittivity, and is half way between at 0.3 Å.", "This Mg has no valence electron left to give once the defect's charge is −1, so at +1 the further holes are on the host's atoms. Only the nearest neighbours are listed, so longer bonds may be left out.", "In our tests on nine oxides of Zn, Cd or main-group metals, DD-RSH-CAM's gap was always wider than the measured one, by 0.7 eV on average. So this gap may be too wide, and levels may lie nearer one edge or both than is given.", "The remaining notes are on the crystal's structure and ground state.", "The gap in r²SCAN is typically 20 to 30% too narrow, by our tests."], "caution": "Some of these results are doubtful; see the notes after them.", "values": {"host_band_gap_eV": 5.45, "stable_charges": [1, -1], "transition_levels": [{"charges": "+1/-1", "above_valence_band_eV": 1.93, "below_conduction_band_eV": 3.52}]}, "structure": {"cell": {"a": 7.351, "b": 4.996, "c": 5.11}, "sites": [["Ga", "8d", 0.1138, 0.2473, 0.0286], ["O", "4c", 0, 0.9525, 0.25], ["O", "8d", 0.1538, 0.3925, 0.3971]], "relaxed_in": "r²SCAN", "starting_structure": "a calculated one from the Materials Cloud three-dimensional crystals database, as copied in the data set Massive Atomic Diversity"}, "ground_state": {"method": "r²SCAN", "program": "our DFT code", "energy_above_hull_meV_per_atom": 77, "magnetic_order": "none"}, "notes_on_the_results": {"notes": ["As the Fermi level rises through the gap, the defect's charge goes from +1 to −1. (+1/−1) lies 1.93 eV above the valence-band top and 3.52 eV below the conduction-band bottom. It takes more than one electron at once (negative U), and there the charge 0 lies 0.14 eV higher.", "Counting from the valence-band top, the study from r²SCAN's energies, in HSE06's gap of 4.3 eV, has (+1/0) unsettled at 0.88 eV; (0/−1) at 1.17 eV. That puts (0/−1) 3.12 eV below HSE06's conduction-band bottom. That study's energy at a charge of 0 isn't plain r²SCAN's, whose self-interaction tends to spread a carrier. The trapped hole's energy is taken from its orbital, as calculated in the same structure without that carrier.", "At a charge of −1, it has 6 O at 1.99 to 2.18 Å, where Ga had 6 O at 1.93 to 2.13 Å. At a charge of +1, it has 6 O at 1.95 to 2.07 Å, where Ga had 6 O at 1.93 to 2.13 Å, and lies 0.3 Å off the site, and two O have formed a bond of 1.53 Å.", "At a charge of +1, DD-RSH-CAM leaves a force of 1.3 eV/Å, net of any in the perfect cell, on an atom, so that state might gain up to some tenths of an eV by relaxing. With self-interaction taken out, the study in r²SCAN traps a hole 1.17 eV from the valence-band top, at a charge of 0. Methods can differ by half an eV or more on such a carrier, even on one structure.", "The remaining notes are on the crystal's structure and ground state.", "The crystal lies 77 meV per atom above another structure of this formula, a measured one (COD 2004987) in space group C2/m."]}, "run_times": {"this_property": ["Our DFT code, r²SCAN DFPT permittivity and Born charges with their ground state (20 atoms, 75 k-points, further k-points of its own for the field's response): 19 s on 16 vCPUs (AMD EPYC).", "Our DFT code, RPA@r²SCAN dielectric matrix at one q-point with its ground state (20 atoms, 4 k-points, 783 empty bands, 150 eV screening cutoff): 21 s on 16 vCPUs (AMD EPYC).", "Our DFT code, DD-RSH-CAM single point (20 atoms, 36 k-points): 53 s on 16 vCPUs (Intel Xeon Platinum 8375C).", "Our DFT code, DD-RSH-CAM's screened stand-in single point with band energies (20 atoms, 36 k-points, bands at 4 k-points): 62 s on 16 vCPUs (AMD EPYC).", "Our DFT code, r²SCAN single point (20 atoms, 75 k-points): 8 s on 4 vCPUs (AMD EPYC).", "Our DFT code, HSE06 single point with band energies (20 atoms, 36 k-points, bands at 4 k-points): 67 s on 16 vCPUs (AMD EPYC).", "Our DFT code, r²SCAN single point with band energies (20 atoms, 96 k-points, bands at 4 k-points): 11 s on 4 vCPUs (AMD EPYC).", "Our DFT code, r²SCAN DFPT Γ-point phonons, permittivity and Born charges with their ground state (20 atoms, 75 k-points, further k-points of its own for the field's response): 37 s on 16 vCPUs (AMD EPYC).", "pydefect, finite-size charge corrections, 26 runs: 2 to 3 s each on 4 vCPUs (AMD EPYC), summing to 62 s.", "Its runs, timed or not, include those on the perfect crystal, and the semilocal search for the defect's structures."]}}